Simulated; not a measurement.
{"formula": "Ba6Bi2AsP", "space_group": "P2_1/c", "property": "band gap", "method": {"name": "HSE06, without phonons or spin–orbit coupling, but for the values that name the coupling", "program": "dft", "known_error": "In our tests on 56 compounds of Tl, Pb or Bi, HSE06 without spin–orbit coupling missed the measured gap by 0.5 eV on average, and was usually too wide."}, "notes": ["The change that spin–orbit coupling makes to the gap is from HSE06 made self-consistent with it.", "In our tests on 16 gaps under 4 eV, HSE06 with the coupling was 0.2 eV narrower than measured on average, and it can be 1 eV narrower in an ionic crystal."], "structure": {"cell": {"a": 8.282, "b": 8.9, "c": 14.516, "beta": 124.81}, "sites": [["Ba", "4e", 0.1312, 0.1903, 0.4405], ["Ba", "4e", 0.2542, 0.6947, 0.4398], ["Ba", "4e", 0.3713, 0.052, 0.2525], ["Bi", "4e", 0.2246, 0.0753, 0.75], ["As", "2a", 0, 0, 0], ["P", "2d", 0.5, 0, 0.5]], "relaxed_in": "r²SCAN+rVV10", "starting_structure": "a calculated one from the Alexandria database"}, "values": {"band_gap_eV": 1.19, "gap_type": "direct", "valence_top_at": "Γ", "conduction_bottom_at": "Γ", "least_direct_gap_eV": 1.19, "band_gap_with_spin_orbit_eV": 1.0, "least_direct_gap_with_spin_orbit_eV": 1.0}, "ground_state": {"method": "r²SCAN+rVV10", "program": "dft", "energy_above_hull_meV_per_atom": 13, "band_gap_eV": 0.95, "band_gap_with_spin_orbit_eV": 0.86, "magnetic_order": "none"}, "run_times": {"this_property": ["HSE06 single point with band energies (20 atoms, 12 k-points, bands at 6 k-points): 39 s on 32 vCPUs (AMD EPYC).", "HSE06 single point (20 atoms, 4 k-points): 16 s on 32 vCPUs (AMD EPYC).", "HSE06+SOC single point (20 atoms, 4 k-points): 64 s on 32 vCPUs (AMD EPYC).", "Together these used 63 vCPU-minutes."]}}